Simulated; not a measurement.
{"formula": "Pb2ZrTiO6", "space_group": "R3m", "property": "point defect", "of": {"defect": "Co on Ti's site"}, "method": {"name": "r²SCAN supercell at one k-point, searched from several starting structures in PBEsol, relaxed in VASP, given its energies by single points in our DFT code, corrected for its size, and set against HSE06's band edges", "program": "VASP 6.6.1 for the supercells' structures, with our DFT code for their energies, our DFT code for the band edges and the permittivity, and pydefect 0.10.1 for the correction", "known_error": "Twenty-nine levels of Ti to Cu, nearly all in tetrahedral semiconductors, were 0.2 eV from measured ones on average, but both in gaps of over 3.5 eV were 0.8 too high; formation energies were 0.5 eV off for Schottky and Frenkel pairs, nearly all in halides, and a like calculation of neutral oxygen vacancies was 0.8 eV off. This method failed a later check on 3d metals on a host atom's site, though it would have passed without the cases in Ge. It missed 8 of 35 measured levels, and we allowed at most a fifth. With each missed one put at a band edge, it was off by 19% of the gap on average, and a guess of mid-gap by 23%. That leaves out 10 more, which it hadn't been run for. Of the 19 in hosts other than Ge it missed 1, and was off by 10%, against that guess's 24%. All those tests but the oxygen vacancies' had VASP's energies for the supercells, and not our DFT code's. The cells weren't relaxed again in our DFT code, which would usually change the energies only slightly. A capture's relaxation and emission peak are more sensitive to that."}, "notes": ["Charges from +3 to −3 were calculated, in a supercell of 60 atoms whose images lie 10.0 Å apart. There, at one mean-value k-point, away from Γ, VASP relaxed 53 defect structures with PBEsol, and then, with r²SCAN, the best at each charge that the defect held. A relaxation stops, often at its first step in the second functional, once it is predicted to gain under 4 meV more in the first or 8 meV in the second, and that gain is counted. One that runs out of steps may have up to 50 meV left. The size correction (after Kumagai and Oba) uses a static permittivity of 30 to 171 by axis.", "Its structure at a charge of +3 isn't described here, and may differ by bonds that are broken or made. Only the nearest neighbours are listed, so longer bonds may be left out. In such a compound of Pb and Ti, HSE06's gap may be too wide as well as too narrow, and the levels' depths err with it. The edges' error also passes into the formation energies of charged states, and of those with a shallow or localised carrier.", "The remaining notes are on the crystal's structure and ground state.", "In a wide-gap oxide of Ti, V, Nb, Ta, Mo or W, the gap in r²SCAN is typically 0 to 15% below the measured edge of absorption, by our tests."], "caution": "Some of these results are doubtful; see the notes after them.", "values": {"host_band_gap_eV": 3.88, "stable_charges": [3, 2, 1, 0, -1, -2], "further_charges_may_be_stable": true, "transition_levels": [{"charges": "+3/+2", "above_valence_band_eV": null, "below_conduction_band_eV": null}, {"charges": "+2/+1", "above_valence_band_eV": null, "below_conduction_band_eV": null}, {"charges": "+1/0", "above_valence_band_eV": 0.58, "below_conduction_band_eV": 3.3}, {"charges": "0/-1", "above_valence_band_eV": 0.93, "below_conduction_band_eV": 2.95}, {"charges": "-1/-2", "above_valence_band_eV": 2.0, "below_conduction_band_eV": 1.89}], "formation_energy_with_fermi_level_at_valence_band_top_eV": {"+3": 0.41, "+2": null, "+1": 0.88, "0": 1.46, "-1": 2.4, "-2": 4.39}, "formation_energy_with_fermi_level_in_mid_gap_eV": 0.46, "growth_for_these_energies": {"favours_the_defect": "most", "chemical_potentials_from_elements_at_0_K_eV": {"Co": -1.72, "Ti": -8.03}, "in_equilibrium_with": ["the phases into which the crystal would decompose, in its place", "O₂ gas at 1000 K and 1 bar", "solid PbO from the Materials Project", "solid PbTiO₃ from the Materials Project", "solid Co₃O₄ from the Materials Project"]}, "unpaired_electrons": {"+3": null, "+2": 3, "+1": 2, "0": 1, "-1": 0, "-2": 3}, "capture_of_a_carrier": {"charge_before": 0, "captures": "electron", "zero_phonon_line_eV": 2.95, "relaxation_energy_eV": 0.63, "mean_phonon_energy_meV": 66, "huang_rhys_factor": null, "classical_barrier_to_nonradiative_capture_eV": null, "emission_peak_if_radiative_eV": 2.32, "emission_width_at_300_K_eV": 0.52}}, "structure": {"cell": {"a": 5.735, "c": 14.245}, "sites": [["Pb", "3a", 0, 0, 0], ["Pb", "3a", 0, 0, 0.4975], ["Zr", "3a", 0, 0, 0.7296], ["Ti", "3a", 0, 0, 0.2297], ["O", "9b", 0.1667, 0.8333, 0.2936], ["O", "9b", 0.1768, 0.8232, 0.7987]], "relaxed_in": "r²SCAN", "starting_structure": "a calculated one from the Materials Project"}, "ground_state": {"method": "r²SCAN", "program": "our DFT code", "energy_above_hull_meV_per_atom": 31, "magnetic_order": "none"}, "notes_on_the_results": {"notes": ["Aligned by the mean electrostatic potential, HSE06's valence-band top lies 0.43 eV below r²SCAN's, and its conduction-band bottom 0.46 eV above r²SCAN's, whose gap is 2.99 eV with the supercell's settings. These values leave out spin–orbit coupling, which narrows the ground state's gap by 0.04 eV. Unless it is said below, a deep level stays put while those edges move, so its depth changes by that edge's shift.", "The formation energies and levels are from single points in our DFT code with r²SCAN, at the same k-point, on the structures that VASP relaxed: the perfect cell's and the defect's at charges of +3, +2, +1, 0, −1 and −2. The elements' energies are our DFT code's too, as the chemical potentials are. The structures, the spins, the orbitals that decide which states count and the relaxation that follows a capture are VASP's. So are r²SCAN's own gap and band edges above, and the energy by which the perfect crystal traps a carrier, which therefore compares only roughly with the energies here. Any other structure's energy is VASP's, plus the two codes' difference at the nearest of those charges.", "With r²SCAN, VASP also ran the states that are stable or nearly so in a larger supercell, of 130 atoms whose images lie 12.8 Å apart, but at a charge of +2, a carrier that was held in the first cell didn't stay localised there. So they all keep the first cell's energies, of which that state's is less sure than usual.", "It isn't clear whether one of its orbitals shifts with a band edge from r²SCAN to HSE06, which leaves its level (+3/+2) and its level (+2/+1) unsettled.", "At a charge of −1, it has 6 O at 1.95 Å, where Ti had 6 O at 1.89 to 2.09 Å. At a charge of −2, with three unpaired electrons and 89% of the atoms' spin on one Co, it has 6 O at 2.04 to 2.12 Å, where Ti had 6 O at 1.89 to 2.09 Å. At a charge of 0, with one unpaired electron and 81% of the atoms' spin on one Co, it has 6 O at 1.89 to 1.94 Å, where Ti had 6 O at 1.89 to 2.09 Å. At a charge of +1, with two unpaired electrons and 60% of the atoms' spin on one Co, it has 6 O at 1.78 to 1.95 Å, where Ti had 6 O at 1.89 to 2.09 Å. At a charge of +2, with three unpaired electrons and 44% of the atoms' spin on one Co, it has 6 O at 1.77 to 1.94 Å, where Ti had 6 O at 1.89 to 2.09 Å.", "These energies put the crystal 31 meV per atom above its competing phases of other formulas, so it is taken as level with them, which narrows the chemical potentials' range or fixes them.", "At a charge of 0 the defect can capture an electron from the conduction-band bottom, which frees 2.95 eV. The atoms then move, by 5.7 amu^½ Å in mass-weighted distance, and give 0.63 eV to phonons, so the emission peaks at 2.32 eV. Of that relaxation, 0.32 eV is the correction for the cell's size, mostly for the ions' polarisation beyond it. The motion and its forces are only those within the cell. By the forces that set off that motion, the phonons' mean energy is 66 meV. That makes the band 0.48 eV wide at half its height in the cold, and 0.52 eV at 300 K. The classical barrier to capture and the Huang–Rhys factor are too sensitive to the small forces that were left on the initial structure to be given. Any error in HSE06's gap passes into these energies. Stiff modes rule the phonons' mean energy, and far softer ones the atoms' motion, so a Huang–Rhys factor made from that energy couldn't be trusted. This isn't the light of a transition within Co's own d or f shells, which wasn't calculated. The electron is taken from its band's edge, though by this method it first traps itself in this crystal, by 0.39 eV, which would lower the zero-phonon line by as much. In our tests in GaN, this method's emission peaks were 0.15 to 0.9 eV too low.", "Where Co has a partly filled d or f shell, its levels are less sure, since r²SCAN misplaces such a shell. At a charge of +3 a state with four unpaired electrons lay lowest in PBEsol, but had some of its charge in a band. So the one that was kept, with two unpaired electrons, may be an excited state, and that charge more stable than it seems.", "These further numbers aren't settled. A state at a charge of −3 isn't counted, since some of the charge is in a band. If it is counted, then by r²SCAN's own states, at +3, +2, +1, 0, −1, −2 and −3, (−2/−3) lies 0.09 eV below the conduction-band bottom. A carrier in a wide orbital is counted from its band edge there, and moves with it from r²SCAN to HSE06. The energy of so spread an electron depends on the cell. At its one k-point, the perfect crystal's lowest empty level lies 0.07 eV above the conduction-band bottom.", "These numbers aren't settled, and are only for information. With the Fermi level at the valence-band top, the formation energy came out at 0.53 eV at a charge of +2. Counted from the valence-band top, the runs put the level (+3/+2) at 0.12 eV and the level (+2/+1) at 0.35 eV.", "O₂ is taken as no richer than at 1000 K and 1 bar, and all else is at 0 K. With the Fermi level less than 1.69 eV below the conduction-band bottom its energy is below zero, so it would form until it had pushed the Fermi level back.", "This defect has settled charges or levels only in r²SCAN, so no other functional confirms them.", "The remaining notes are on the crystal's structure and ground state.", "Another structure of this formula, one from the Materials Project in space group P4mm, lies 10 meV per atom below the crystal."]}, "run_times": {"this_property": ["Our DFT code, r²SCAN single point, 8 runs: from 6 s (10 atoms, 4×4×4 k-mesh) to 63 s (60 atoms, 1 k-point, spin-polarised, charged cell) on 4 vCPUs, summing to 4.3 min.", "Our DFT code, HSE06 single point with band energies (10 atoms, 50 k-points, bands at 3 k-points): 34 s on 16 vCPUs (AMD EPYC).", "Our DFT code, r²SCAN single point with band energies (10 atoms, 5×5×5 k-mesh, bands at 4 k-points): 7 s on 4 vCPUs (AMD EPYC).", "Our DFT code, r²SCAN DFPT Γ-point phonons, permittivity and Born charges with their ground state (10 atoms, 4×4×4 k-mesh, further k-points of its own for the field's response): 17 s on 16 vCPUs (AMD EPYC).", "Our DFT code, r²SCAN DFPT Γ-point phonons with their ground state (10 atoms, 320 k-points): 36 s on 16 vCPUs (AMD EPYC).", "pydefect, finite-size charge corrections, 63 runs: 1 to 4 s each on 4 vCPUs (AMD EPYC), summing to 2.6 min.", "Its runs, timed or not, include those on the perfect crystal, and any on an element, but not those behind its hull of competing phases."]}}